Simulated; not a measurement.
{"formula": "Nb2Cr4Ga3C3", "space_group": "C2/c", "property": "orbital make-up of the electronic states", "method": {"name": "r²SCAN, with Löwdin's projections of the states", "program": "our DFT code", "known_error": "In our tests on 61 crystals, our DFT code and VASP agreed within 0.05 eV on a centre and 1 point on a share nine times in ten, but another choice of orbitals often changes a share by 10 to 60% of itself, and typically moves a centre by 0.1 eV, or by 0.3 for an early metal's d and 0.7 for a metal's p."}, "notes": ["Our DFT code projects the states on free atoms' orbitals, made orthogonal by Löwdin's method, and our own script averages over energy, so counts and shares are approximate.", "A shell's centre is the mean energy of the middle 80% of its filled states, over all its element's atoms, and its marks are the means around their 10% and 90% points. Its count includes its share of the bonds, so a formally empty shell has one too.", "Energies are from the Fermi level, and states are counted down to −17 eV. A shell may have gaps between its marks, so its centre is a mean and needn't be a level. Weight in a distant band can pull a mark far out, and the centre too.", "Densities of states are of both spins, and are converged to about 5%, except beside narrow peaks and in dips. Those at the Fermi level are averaged over about 0.1 eV, so beside a steep edge they take in its tail.", "The rest of the states lies in shells that aren't named, such as most elements' outer s, or in no orbital, as between the atoms. Most metals' empty p shells aren't projected on, so their neighbours' counts and shares take in part of that weight.", "The remaining notes are on the crystal's structure and ground state.", "r²SCAN puts the magnetic metals Cr, Fe and Co too low in energy beside many of their compounds, so one that has been made can seem unstable, most of all where that element is among its competing phases.", "r²SCAN can give a metal moments that are too large, or that the real one lacks, and can choose the wrong order."], "structure": {"cell": {"a": 8.958, "b": 5.176, "c": 12.957, "beta": 103.64}, "sites": [["Nb", "8f", 0.0474, 0.0827, 0.8955], ["Cr", "8f", 0.1099, 0.4147, 0.0799], ["Cr", "8f", 0.224, 0.417, 0.4201], ["Ga", "4e", 0, 0.4982, 0.25], ["Ga", "8f", 0.2082, 0.1237, 0.25], ["C", "4c", 0.25, 0.25, 0], ["C", "8f", 0.0841, 0.2521, 0.5001]], "relaxed_in": "r²SCAN", "starting_structure": "a calculated one from the Open Quantum Materials Database"}, "values": {"filled_shells": {"Nb 4d": {"electrons_per_atom": 4.1, "centre_eV": -3.54, "lower_mark_eV": null, "upper_mark_eV": -0.8}, "Cr 3d": {"electrons_per_atom": 5.1, "centre_eV": -2.77, "lower_mark_eV": -6.5, "upper_mark_eV": -0.6}, "Ga 4s": {"electrons_per_atom": 1.0, "centre_eV": -7.27, "lower_mark_eV": -10.1, "upper_mark_eV": -3.4}, "Ga 4p": {"electrons_per_atom": 2.3, "centre_eV": -3.91, "lower_mark_eV": null, "upper_mark_eV": -1.4}, "C 2p": {"electrons_per_atom": 3.2, "centre_eV": -4.98, "lower_mark_eV": -6.5, "upper_mark_eV": -3.0}}, "states_at_the_fermi_level_per_eV_per_atom": 0.62, "mean_states_per_eV_per_atom_in_ranges_from_the_fermi_level": {"−1.5 to 0 eV": 0.5, "−0.3 to 0 eV": 0.48, "0 to 0.3 eV": 0.73, "0 to 1.5 eV": 0.68}, "shares_at_the_fermi_level_percent": {"Cr 3d": 63, "Nb 4d": 24, "Ga 4p": 6, "C 2p": 3, "Ga 4s": 1, "the rest": 3}, "states_at_the_fermi_level_per_eV_per_atom_of_its_element": {"Nb 4d": 0.89, "Cr 3d": 1.17, "Ga 4s": 0.019, "Ga 4p": 0.15, "C 2p": 0.076}}, "ground_state": {"method": "r²SCAN", "program": "our DFT code", "energy_above_hull_meV_per_atom": 14, "magnetic_order": "antiferromagnetic"}, "notes_on_the_results": {"notes": ["Part of Nb 4d lies far down, among the s bands, which pull its lower mark down to −8.5 eV, so that isn't given as a value.", "Part of Ga 4p lies far down, among the s bands, which pull its lower mark down to −8.6 eV, so that isn't given as a value.", "Within 1.5 eV of the Fermi level the density of states, per eV and atom and averaged over about 0.1 eV, is highest (0.81) at +1.40 eV. Within 1.5 eV of the Fermi level it is lowest (0.23) at −0.60 eV."]}, "run_times": {"this_property": ["Our DFT code, r²SCAN single point with density of states (24 atoms, 8×8×8 k-mesh, 15×15×15 k-mesh for the density of states, spin-polarised): 18 min on 16 vCPUs (AMD EPYC)."]}}